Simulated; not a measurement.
{"formula": "GdMnB4", "space_group": "Pbam", "property": "plasma frequency and Fermi velocity", "method": {"name": "r²SCAN", "program": "The DFT code and BoltzTraP2 26.3.1", "known_error": "In our tests on 28 metals, its plasma frequencies missed the measured ones by 13% in the median and were mostly too high, most of all in the magnets Fe and FeSn, at 1.7 and 2.6 times the measured."}, "notes": ["BoltzTraP2 interpolated the bands from 1008 irreducible k-points. The sums over the Fermi surface are at 300 K, without spin–orbit coupling. The plasma frequency is Drude's, unscreened. All electrons are taken to have one mean free path λ, which isn't calculated. Correlations that make electrons heavier are left out.", "These are the figures of the magnetic order that is given, and can change much with that order.", "The remaining notes are on the crystal's structure and ground state.", "r²SCAN can give a metal moments that are too large, or that the real one lacks, and can choose the wrong order."], "caution": "The crystal's structure or ground state is in some doubt; see the notes after the results.", "structure": {"cell": {"a": 5.973, "b": 11.568, "c": 3.422}, "sites": [["Gd", "4g", 0.1261, 0.1506, 0], ["Mn", "4g", 0.1313, 0.4139, 0], ["B", "4h", 0.0227, 0.6899, 0.5], ["B", "4h", 0.1121, 0.5462, 0.5], ["B", "4h", 0.1397, 0.9674, 0.5], ["B", "4h", 0.2181, 0.8157, 0.5]], "relaxed_in": "r²SCAN", "starting_structure": "a measured one from the Crystallography Open Database"}, "values": {"plasma_frequency_eV": 2.22, "rms_fermi_velocity_1e5_m_per_s": 3.03, "resistivity_times_mean_free_path_1e-16_ohm_m2": 33.0, "lowest_plasma_frequency_eV": 1.92, "highest_plasma_frequency_eV": 2.66, "resistivity_times_mean_free_path_along_best_axis_1e-16_ohm_m2": 26.6, "resistivity_times_mean_free_path_along_worst_axis_1e-16_ohm_m2": 40.5, "spin_polarisation_of_current_percent": 2}, "ground_state": {"method": "r²SCAN", "program": "dft", "energy_above_hull_meV_per_atom": 0, "magnetic_order": "ferrimagnetic", "kind_of_order_is_decided_in_this_method": false}, "notes_on_the_results": {"notes": ["The plasma frequency is 2.66 eV along c, 2.01 along a and 1.92 along b, with a root mean square of 2.22.", "The resistivity times λ is 26.6 × 10⁻¹⁶ Ω m² along c, 34.8 along a and 40.5 along b, with a harmonic mean of 33.0.", "The mean plasma frequency is 1.59 eV for the majority spin and 1.56 eV for the minority spin, which add in squares. In these sums the two spins have 0.08 and 0.13 states per eV and atom, with root-mean-square velocities of 3.52 and 2.70 × 10⁵ m/s. With one relaxation time, the current's spin polarisation is 2%, in favour of the majority spin.", "The remaining notes are on the crystal's structure and ground state.", "The magnetic order is undecided, since the lowest states are too close to rank with confidence."]}, "run_times": {"this_property": ["r²SCAN single point with band energies, 10 runs (24 atoms, 360 k-points, spin-polarised): from 41 s (bands at 336 k-points) to 81 s (bands at 320 k-points) on 16 vCPUs (AMD EPYC), summing to 10 min.", "BoltzTraP2, band interpolation and Boltzmann transport, 4 runs (24 atoms, 14 bands): from 4 s (66 irreducible k-points) to 11 s (1,008 irreducible k-points) on 4 vCPUs (AMD EPYC), summing to 28 s.", "Together these used 2.8 vCPU-hours."]}}